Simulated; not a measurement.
{"formula": "FeTh2S5", "space_group": "C2/c", "property": "effective masses", "method": {"name": "r²SCAN without spin–orbit coupling or phonons, as the bare bands' conductivity masses, averaged over each edge's carriers at 300 K", "program": "The DFT code and BoltzTraP2 26.3.1", "known_error": "We have no test on magnets or on bands as narrow as its electrons' and holes', whose masses depend strongly on the functional, and whose real carriers often hop as small polarons."}, "notes": ["A carrier's mass is the harmonic mean over directions.", "The distance to the next band is the least at one k-point, among the states within 0.1 eV of the edge.", "The moments are held in their order, which a real crystal may have lost at 300 K. Another order, even of nearly the same energy, can halve or double a heavy mass.", "In reality an actinide's 5f bands are much changed by spin–orbit coupling and by correlation, which are left out, so the figures for any edge that is made of them are only a rough guide.", "Coordinates of k are in the reciprocal axes of the conventional cell.", "The remaining notes are on the crystal's structure and ground state.", "r²SCAN can choose the wrong magnetic order, or give one to a crystal that really has none."], "caution": "Some of these results are doubtful; see the notes after them.", "structure": {"cell": {"a": 15.027, "b": 6.45, "c": 7.192, "beta": 97.11}, "sites": [["Fe", "4c", 0.25, 0.25, 0], ["Th", "8f", 0.1066, 0.2221, 0.5776], ["S", "4e", 0, 0.0734, 0.25], ["S", "8f", 0.0914, 0.3729, 0.9331], ["S", "8f", 0.2211, 0.0733, 0.3103]], "relaxed_in": "r²SCAN", "starting_structure": "a calculated one from the Materials Project"}, "values": {"electron_mass_mₑ": 9.1, "electron_masses_by_direction_mₑ": {"along b": 5.4, "along [10−1]": 11, "at 25° from the normal to the ab plane": 18}, "electron_density_of_states_mass_mₑ": 9.7, "effective_density_of_conduction_states_at_300_K_per_cm3": 7.6e+20, "conduction_bottom_at": "near k = (0.55, 0.11, 0.32)", "distance_to_the_next_conduction_band_of_its_spin_eV": 0.03, "hole_mass_mₑ": 4.9, "hole_masses_by_direction_mₑ": {"normal to the ab plane": 2.8, "along a": 7.4, "along b": 7.8}, "hole_density_of_states_mass_mₑ": 6.9, "effective_density_of_valence_states_at_300_K_per_cm3": 4.6e+20, "valence_top_at": "near k = (0.83, 0.33, 0.39)", "distance_to_the_next_valence_band_of_its_spin_eV": 0.3}, "ground_state": {"method": "r²SCAN", "program": "dft", "energy_above_hull_meV_per_atom": 20, "magnetic_order": "antiferromagnetic"}, "notes_on_the_results": {"notes": ["The conduction band comes within 0.02 eV of its bottom at a point near k = (0.55, 0.11, 0.33) too.", "HSE06 puts the conduction bottom at zone-boundary point k = (0.5, 0.5, 0), so the electrons' masses may differ from these.", "HSE06 puts the valence top at Γ, so the holes' masses may differ from these.", "The gap of these bands, 0.94 eV, is well under HSE06's, 2.53, but HSE06 can overstate the gaps of such compounds, so either may be the nearer.", "The remaining notes are on the crystal's structure and ground state.", "Without a U, the gap in r²SCAN of a compound with moments on an open d shell can be several times too narrow."]}, "run_times": {"this_property": ["r²SCAN single point with band energies, 6 runs (16 atoms, 120 k-points, spin-polarised): from 30 s (bands at 2 k-points) to 2.0 min (bands at 320 k-points) on 16 vCPUs (AMD EPYC), summing to 6.9 min.", "BoltzTraP2, band interpolation and Boltzmann transport (16 atoms, 8 bands, 386 irreducible k-points): 5 s on 4 vCPUs (AMD EPYC).", "Together these used 1.9 vCPU-hours."]}}